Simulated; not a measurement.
{"formula": "ZnInGaTeSe3", "space_group": "P1", "property": "band gap", "method": {"name": "HSE06, without phonons or spin–orbit coupling, but for the values that name the coupling", "program": "dft", "known_error": "In our tests on 150 semiconductors to which it gave 1 to 4 eV, HSE06 missed the measured gap by 0.3 eV on average, and was up to about 1 eV too narrow in ionic ones."}, "notes": ["The change that spin–orbit coupling makes to the gap is from HSE06 made self-consistent with it.", "In our tests on 16 gaps under 4 eV, HSE06 with the coupling was 0.2 eV narrower than measured on average, and it can be 1 eV narrower in an ionic crystal."], "structure": {"cell": {"a": 5.819, "b": 5.825, "c": 6.868, "alpha": 113.88, "beta": 113.79, "gamma": 91.3}, "sites": [["Zn", "1a", 0, 0, 0], ["In", "1a", 0.4861, 0.5177, 0.003], ["Ga", "1a", 0.2584, 0.7762, 0.5141], ["Te", "1a", 0.881, 0.3746, 0.2923], ["Se", "1a", 0.0983, 0.119, 0.7326], ["Se", "1a", 0.3785, 0.9175, 0.2747], ["Se", "1a", 0.6224, 0.6359, 0.7317]], "relaxed_in": "r²SCAN+rVV10", "starting_structure": "a calculated one from the Open Quantum Materials Database"}, "values": {"band_gap_eV": 1.99, "gap_type": "direct", "valence_top_at": "Γ", "conduction_bottom_at": "Γ", "least_direct_gap_eV": 1.99, "band_gap_with_spin_orbit_eV": 1.85, "least_direct_gap_with_spin_orbit_eV": 1.85}, "ground_state": {"method": "r²SCAN+rVV10", "program": "dft", "energy_above_hull_meV_per_atom": 19, "band_gap_eV": 1.55, "band_gap_with_spin_orbit_eV": 1.44, "magnetic_order": "none"}, "run_times": {"this_property": ["HSE06 single point with band energies (7 atoms, 4×4×4 k-mesh, bands at 1 k-point): 2.2 min on 16 vCPUs (Intel Xeon).", "HSE06 single point (7 atoms, 3×3×3 k-mesh): 39 s on 16 vCPUs (AMD EPYC).", "HSE06+SOC single point (7 atoms, 3×3×3 k-mesh): 3.8 min on 16 vCPUs (AMD EPYC).", "Together these used 1.8 vCPU-hours."]}}